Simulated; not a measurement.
{"formula": "La3ScO6", "space_group": "R-3", "property": "dielectric response", "method": {"name": "r²SCAN perturbation theory, at 0 K", "program": "dft", "known_error": "In our tests against measurements, in r²SCAN, electronic permittivities under 5, in transition metals' compounds, were typically 10% off (4 crystals), and static ones under 20 were 4% off (85, mostly measured at room temperature)."}, "notes": ["The indices and the reflectance, at normal incidence, hold well below the gap and above the vibrations, and the polarisability is by Clausius and Mossotti's relation. A single permittivity is a mean over directions, and the single index and the reflectance follow from the mean electronic permittivity. The principal indices are listed lowest first, and the birefringence is their spread.", "Tensors have x along a and y in the plane of a and b, and a Born tensor is that of the atom at its site's listed position, with a row for each direction of the field. An element's sites are numbered in the structure's order.", "The listed frequencies are harmonic, at Γ and transverse, with each degenerate set given once. Stability away from Γ wasn't calculated.", "The remaining notes are on the crystal's structure and ground state.", "The gap in r²SCAN is typically 20 to 30% too narrow, by our tests."], "caution": "The crystal's structure or ground state is in some doubt; see the notes after the results.", "structure": {"cell": {"a": 10.007, "c": 11.429}, "sites": [["La", "18f", 0.0406, 0.2668, 0.2045], ["Sc", "3a", 0, 0, 0], ["Sc", "3b", 0, 0, 0.5], ["O", "18f", 0.0272, 0.1815, 0.8865], ["O", "18f", 0.0308, 0.2025, 0.4056]], "relaxed_in": "r²SCAN", "starting_structure": "a calculated one from the Materials Project"}, "values": {"static_permittivity": 18.2, "electronic_permittivity": 4.1, "ionic_permittivity": 14.1, "refractive_index": 2.03, "principal_refractive_indices": [2.002, 2.037, 2.037], "birefringence": 0.035, "reflectance_below_the_gap": 0.115, "electronic_polarisability_Å3_per_formula_unit": 20.0, "static_permittivity_tensor": [[18.8, 0, 0], [0, 18.8, 0], [0, 0, 16.9]], "electronic_permittivity_tensor": [[4.15, 0, 0], [0, 4.15, 0], [0, 0, 4.01]], "born_charges_e": [{"site": "La", "mean": 4.0, "tensor": [[4.19, 0.09, 0.07], [0.1, 3.95, 0.13], [0.07, -0.03, 3.85]]}, {"site": "Sc1", "mean": 3.87, "tensor": [[3.59, -0.02, 0], [0.02, 3.59, 0], [0, 0, 4.44]]}, {"site": "Sc2", "mean": 3.88, "tensor": [[4.35, 0.15, 0], [-0.15, 4.35, 0], [0, 0, 2.94]]}, {"site": "O1", "mean": -2.67, "tensor": [[-2.9, 0.09, -0.18], [0.09, -3.03, 0.41], [-0.19, 0.38, -2.07]]}, {"site": "O2", "mean": -2.62, "tensor": [[-2.32, -0.02, -0.05], [0.01, -2.54, 0.34], [0, 0.37, -3.01]]}], "infrared_active_frequencies_cm-1": [78, 92, 132, 150, 194, 218, 226, 233, 254, 280, 290, 305, 315, 322, 341, 345, 381, 401, 489, 522], "permittivity_that_each_adds": [0.0, 0.02, 0.08, 0.05, 0.35, 1.54, 1.94, 1.45, 3.99, 0.14, 1.13, 0.24, 0.58, 0.87, 0.25, 1.26, 0.1, 0.03, 0.04, 0.02], "other_optical_frequencies_cm-1": [103, 121, 127, 150, 189, 209, 228, 252, 272, 306, 321, 335, 343, 367, 391, 510, 546, 565], "highest_polar_longitudinal_frequency_cm-1": 582}, "ground_state": {"method": "r²SCAN", "program": "dft", "energy_above_hull_meV_per_atom": 44, "magnetic_order": "none"}, "notes_on_the_results": {"notes": ["Of the 14.1 that the ions add to the mean permittivity, 3.99 comes from the vibration at 254 cm⁻¹ (kinetic energy 84% O and 10% Sc), 1.94 from that at 226 cm⁻¹ (55% O, 27% Sc and 18% La) and 1.54 from that at 218 cm⁻¹ (73% O and 26% La). The lowest vibration that adds 0.1 or more is at 194 cm⁻¹ (69% Sc, 19% O and 13% La), and adds 0.35. The polar vibrations' mean frequency, weighted by what each adds and taken over inverse squares, is 252 cm⁻¹.", "The lowest optical vibration's kinetic energy is 85% La and 10% O, and the highest one's 99% O.", "The structure's symmetry forbids piezoelectricity.", "The remaining notes are on the crystal's structure and ground state.", "Learned potentials relaxed some other structures of this formula and put them higher, and DFT didn't calculate them, so one may still be lower."]}, "run_times": {"this_property": ["r²SCAN DFPT Γ-point phonons, permittivity and Born charges with their ground state (20 atoms, 32 k-points, further k-points of its own for the field's response): 49 s on 16 vCPUs (AMD EPYC)."]}}